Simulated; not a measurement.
{"formula": "YPd9Zn2", "space_group": "P4/mmm", "property": "plasma frequency and Fermi velocity", "method": {"name": "r²SCAN", "program": "The DFT code and BoltzTraP2 26.3.1", "known_error": "In our tests on 28 metals, its plasma frequencies missed the measured ones by 13% in the median and were mostly too high, most of all in the magnets Fe and FeSn, at 1.7 and 2.6 times the measured."}, "notes": ["BoltzTraP2 interpolated the bands from 4760 irreducible k-points. The sums over the Fermi surface are at 300 K, without spin–orbit coupling. The plasma frequency is Drude's, unscreened. All electrons are taken to have one mean free path λ, which isn't calculated. Correlations that make electrons heavier are left out."], "structure": {"cell": {"a": 3.998, "c": 11.596}, "sites": [["Y", "1a", 0, 0, 0], ["Pd", "1c", 0.5, 0.5, 0], ["Pd", "2e", 0, 0.5, 0.5], ["Pd", "2h", 0.5, 0.5, 0.34], ["Pd", "4i", 0, 0.5, 0.1824], ["Zn", "2g", 0, 0, 0.3434]], "relaxed_in": "r²SCAN", "starting_structure": "a calculated one from the Alexandria database"}, "values": {"plasma_frequency_eV": 3.86, "rms_fermi_velocity_1e5_m_per_s": 3.1, "resistivity_times_mean_free_path_1e-16_ohm_m2": 12.5, "lowest_plasma_frequency_eV": 3.28, "highest_plasma_frequency_eV": 4.12, "resistivity_times_mean_free_path_along_best_axis_1e-16_ohm_m2": 11.2, "resistivity_times_mean_free_path_along_worst_axis_1e-16_ohm_m2": 16.5}, "ground_state": {"method": "r²SCAN", "program": "dft", "energy_above_hull_meV_per_atom": 47, "magnetic_order": "none"}, "notes_on_the_results": {"notes": ["The plasma frequency is 4.12 eV in the ab plane and 3.28 along c, with a root mean square of 3.86. On their own k-mesh, these sums have 0.92 states per eV and atom at the Fermi level.", "The resistivity times λ is 11.2 × 10⁻¹⁶ Ω m² in the ab plane and 16.5 along c, with a harmonic mean of 12.5."]}, "run_times": {"this_property": ["r²SCAN single point with band energies (12 atoms, 256 k-points, bands at 50 k-points): 17 s on 4 vCPUs (AMD EPYC).", "r²SCAN single point with band energies, 17 runs (12 atoms, 256 k-points): from 11 s (bands at 126 k-points) to 29 s (bands at 320 k-points) on 16 vCPUs, summing to 5.4 min.", "BoltzTraP2, band interpolation and Boltzmann transport, 5 runs (12 atoms, 9 bands): from 6 s (50 irreducible k-points) to 52 s (1,734 irreducible k-points) on 4 vCPUs (AMD EPYC), summing to 87 s.", "BoltzTraP2, band interpolation and Boltzmann transport (12 atoms, 9 bands, 4,760 irreducible k-points): 1.8 min on 32 vCPUs (Intel Xeon).", "Together these used 2.5 vCPU-hours."]}}